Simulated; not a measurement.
{"formula": "K2Li2PdO4", "space_group": "C2/m", "property": "band gap", "method": {"name": "HSE06, without phonons or spin–orbit coupling, but for the values that name the coupling", "program": "dft", "known_error": "We have no test on such crystals, and in our tests on nine compounds of Pd, Pt or Ir without moments, none an oxide, fluoride or chloride, HSE06 missed the measured gap by 0.3 eV on average, either way."}, "notes": ["If this gap lies between the filled and the empty d levels of Pd, excitations within that shell can absorb light far below it.", "HSE06's band edges were sought on its k-mesh, at points where the ground state's bands lie at or near their edges, and where its own levels pointed to a narrower gap. So a place that symmetry doesn't fix is usually taken from those bands, and is only rough.", "Coordinates of k are in the reciprocal axes of the conventional cell."], "values": {"band_gap_eV": 2.6, "gap_type": "indirect", "valence_top_at": "near k = (1, 0.17, 0)", "conduction_bottom_at": "zone-boundary point k = (0.5, 0.5, −0.5)", "least_direct_gap_eV": 2.86, "least_direct_gap_at": "near k = (0.55, 0.39, −0.49)", "band_gap_with_spin_orbit_eV": 2.58}, "structure": {"cell": {"a": 11.755, "b": 3.228, "c": 5.978, "beta": 108.87}, "sites": [["K", "4i", 0.1372, 0, 0.5521], ["Li", "4i", 0.3213, 0, 1.0014], ["Pd", "2a", 0, 0, 0], ["O", "4i", 0.1858, 0, 0.1469], ["O", "4i", 0.4842, 0, 0.205]], "relaxed_in": "r²SCAN", "starting_structure": "a calculated one from the Alexandria database"}, "ground_state": {"method": "r²SCAN", "program": "dft", "energy_above_hull_meV_per_atom": 0, "band_gap_eV": 1.26, "magnetic_order": "none"}, "notes_on_the_results": {"notes": ["The gap with spin–orbit coupling is HSE06's, less the 0.02 eV that the coupling takes from the gap in r²SCAN on this structure."]}, "run_times": {"this_property": ["HSE06 single point with band energies (9 atoms, 144 k-points, bands at 6 k-points): 20 s on 16 vCPUs (Intel Xeon).", "r²SCAN+SOC single point with band energies (9 atoms, 96 k-points, with a search for the band edges over many further k-points): 9 s on 16 vCPUs (Intel Xeon).", "Together these used 7.7 vCPU-minutes.", "Of these, the runs added for a study of the band edges with spin–orbit coupling (methods run: r²SCAN+SOC) used 2.4 vCPU-minutes.", "A calculation may also rest on runs that weren't added for it."]}}